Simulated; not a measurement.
{"formula": "CuTaO3", "space_group": "Pnma", "property": "refractive index and optical absorption", "method": {"name": "r²SCAN by independent particles, moved to HSE06's gap, without excitons, local fields, phonons or spin–orbit coupling", "program": "dft", "known_error": "In our tests on 54 crystals with direct gaps over 1.2 eV, it missed the refractive index measured below the gap by 3% on average, while Abbe numbers were about a quarter too high, and absorption near the edge was often only half the measured."}, "notes": ["The onsets share the error of HSE06's gap. In our tests on 25 oxides of early transition metals to which it gave 2 to 4 eV, HSE06 missed the measured gap, mostly an edge of absorption, by 0.4 eV on average, and was usually too wide.", "Coordinates of k are in the reciprocal axes of the conventional cell.", "The remaining notes are on the crystal's structure and ground state.", "r²SCAN binds monovalent Cu in oxides too weakly against divalent Cu and the metal, by about 0.1 eV for each Cu atom in our test against measurement. So it makes Cu₂O unstable against CuO and Cu, though the real one is stable.", "r²SCAN puts Cu's and Ag's filled d levels too high, so such a compound's gap is typically 0.8 to 1.5 eV too narrow, and can close.", "With spin–orbit coupling a gap in r²SCAN is usually too narrow, so it needn't be nearer the real one than the gap without."], "caution": "Some of these results are doubtful; see the notes after them.", "values": {"refractive_index_at_long_wavelengths": 2.54, "electronic_permittivity": 6.45, "refractive_index_at_589_nm": 2.93, "refractive_index_at_589_nm_by_polarisation": {"along a": 2.98, "along b": 2.81, "along c": 3.01}, "birefringence_at_long_wavelengths": 0.078, "birefringence_at_589_nm": 0.202, "abbe_number": null, "onset_of_direct_absorption_at_1_per_μm_eV": 2.22, "onset_above_band_gap_eV": 0.07, "onset_of_direct_absorption_at_10_per_μm_eV": 2.47, "direct_absorption_at_589_nm_per_μm": 0, "efficiency_of_an_ideal_solar_cell_0.5_μm_thick_by_direct_absorption_percent": 17.5}, "structure": {"cell": {"a": 5.602, "b": 7.701, "c": 5.2}, "sites": [["Cu", "4c", 0.07, 0.25, 0.4795], ["Ta", "4a", 0, 0, 0], ["O", "4c", 0.0209, 0.25, 0.1073], ["O", "8d", 0.2028, 0.0545, 0.6965]], "relaxed_in": "r²SCAN", "starting_structure": "a calculated one from the Open Quantum Materials Database"}, "ground_state": {"method": "r²SCAN", "program": "dft", "energy_above_hull_meV_per_atom": 102, "magnetic_order": "none"}, "notes_on_the_results": {"notes": ["Every transition is moved up by 1.19 eV, which makes the least direct gap 2.22 eV, as in HSE06. The band gap in HSE06 is 2.15 eV, and without phonons nothing is absorbed between the two.", "The transition across r²SCAN's least direct gap, at the zone-boundary point k = (0.5, 0, 0.5), is weak: its Kane energy 2|p|²/m is 0.30 eV, as a mean over polarisations (0.61 along a, 0.00 along b and 0.29 along c). Several states lie at each end, and the Kane energy is summed over those at one end. No transition at that point up to 3.0 eV higher has a mean Kane energy of 1 eV.", "Some polarisation reaches 1 per μm at 2.22 eV, and at 2.36 eV all of them do, a spread of 0.14 eV. By axis, it is first reached at 2.22 eV along a, 2.36 eV along b and 2.22 eV along c.", "Up to 9 eV, the mean ε₂, smoothed, has peaks of 6.0 at 3.7 eV and 6.7 at 7.7 eV.", "The mean index rises by 0.2758 from 656 to 486 nm, for an Abbe number of 7.0, which doesn't count, since the crystal absorbs at or near those wavelengths.", "Sunlight (AM1.5G) offers 11.6 mA/cm² above the band gap of 2.15 eV, of which a film 500 nm thick on a mirror, with no reflection at its front, absorbs 10.3 by direct transitions. With only the radiative loss of a perfect absorber with that gap, a film's efficiency would be 17.5%. That is as uncertain as the absorption near the edge.", "The shift exceeds the gap that it corrects, so the strength of the absorption near the edge is uncertain.", "Spin–orbit coupling, which is left out, narrows the least direct gap by 0.13 eV, and may move the onsets by as much. The absorption at 589 nm could then be much stronger.", "The remaining notes are on the crystal's structure and ground state.", "Another structure of this formula, one from the Materials Project in space group C2/m, lies 60 meV per atom below the crystal."]}, "run_times": {"this_property": ["HSE06 single point with band energies (20 atoms, 90 k-points, bands at 10 k-points): 51 s on 16 vCPUs (AMD EPYC).", "r²SCAN single point with independent-particle optics, 2 runs (20 atoms, 150 k-points): 32 s (1 k-point for the optics, 45 empty bands) and 8.9 min (73 empty bands) on 4 vCPUs (AMD EPYC).", "Together these used 51 vCPU-minutes."]}}